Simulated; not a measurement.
{"formula": "K2W2O7", "space_group": "P2_1/c", "property": "infrared spectrum", "method": {"name": "r²SCAN, from the harmonic vibrations at Γ and the Born charges", "program": "dft", "known_error": "In our tests of r²SCAN on 200 measured infrared and Raman lines of 41 crystals, half of the frequencies were within 1.6% and nine in ten within 7%, soft ones worst, but no intensity was compared with a measurement."}, "notes": ["By symmetry, the optical modes are 15Ag + 15Bg, seen in Raman spectra alone; and 17Au + 16Bu, seen in infrared spectra alone.", "Only a few kinds of bond are examined in naming a mode's motion, so it may also stretch others.", "The lines are at their harmonic, transverse frequencies. Stability away from Γ wasn't calculated. Intensities are areas, averaged over directions and for a mole of the formula as it's written. A relative one has the largest as 100, and is null where symmetry forbids the line. Brackets give the direction of the field that is absorbed. Only the main shares of the kinetic energy are given.", "The values leave out spin–orbit coupling.", "The remaining notes are on the crystal's structure and ground state.", "The measured crystal that matches it was made under high pressure, and may be only metastable at normal pressure.", "The gap in r²SCAN is typically 20 to 30% too narrow, by our tests."], "caution": "Some of these results are doubtful; see the notes after them.", "structure": {"cell": {"a": 3.899, "b": 13.696, "c": 6.003, "beta": 90.39}, "sites": [["K", "4e", 0.4879, 0.1677, 0.1707], ["W", "4e", 0.0492, 0.5667, 0.7834], ["O", "2a", 0, 0, 0], ["O", "4e", -0.0039, 0.0819, 0.4116], ["O", "4e", -0.0048, 0.1879, 0.8116], ["O", "4e", 0.4898, 0.056, 0.7243]], "relaxed_in": "r²SCAN", "starting_structure": "a measured one from the Crystallography Open Database"}, "values": {"infrared_active_lines": 33, "strongest_line_cm-1": 714, "its_intensity_km_per_mol": 3436, "total_intensity_km_per_mol": 12602, "highest_polar_longitudinal_frequency_cm-1": 927, "lines": [{"frequency_cm-1": 27, "symmetry": "Au (∥ b)", "relative_intensity": 0, "raman_active": false, "kinetic_energy": "W 70%, O 20%"}, {"frequency_cm-1": 34, "symmetry": "Au (∥ b)", "relative_intensity": 0, "raman_active": false, "kinetic_energy": "W 74%, O 20%"}, {"frequency_cm-1": 54, "symmetry": "Bu (⊥ b)", "relative_intensity": 0, "raman_active": false, "kinetic_energy": "W 74%, O 22%"}, {"frequency_cm-1": 83, "symmetry": "Ag", "relative_intensity": null, "raman_active": true, "kinetic_energy": "W 69%, K 24%"}, {"frequency_cm-1": 90, "symmetry": "Bg", "relative_intensity": null, "raman_active": true, "kinetic_energy": "W 81%"}, {"frequency_cm-1": 98, "symmetry": "Ag", "relative_intensity": null, "raman_active": true, "kinetic_energy": "K 92%"}, {"frequency_cm-1": 99, "symmetry": "Au (∥ b)", "relative_intensity": 4, "raman_active": false, "kinetic_energy": "K 86%"}, {"frequency_cm-1": 102, "symmetry": "Bu (⊥ b)", "relative_intensity": 0, "raman_active": false, "kinetic_energy": "K 87%"}, {"frequency_cm-1": 106, "symmetry": "Bg", "relative_intensity": null, "raman_active": true, "kinetic_energy": "K 88%"}, {"frequency_cm-1": 109, "symmetry": "Ag", "relative_intensity": null, "raman_active": true, "kinetic_energy": "K 72%, W 24%"}, {"frequency_cm-1": 113, "symmetry": "Au (∥ b)", "relative_intensity": 0, "raman_active": false, "kinetic_energy": "K 89%"}, {"frequency_cm-1": 116, "symmetry": "Ag", "relative_intensity": null, "raman_active": true, "kinetic_energy": "K 74%, W 23%"}, {"frequency_cm-1": 117, "symmetry": "Bu (⊥ b)", "relative_intensity": 3, "raman_active": false, "kinetic_energy": "K 85%"}, {"frequency_cm-1": 119, "symmetry": "Bg", "relative_intensity": null, "raman_active": true, "kinetic_energy": "K 52%, W 40%"}, {"frequency_cm-1": 125, "symmetry": "Bu (⊥ b)", "relative_intensity": 7, "raman_active": false, "kinetic_energy": "K 82%"}, {"frequency_cm-1": 135, "symmetry": "Bg", "relative_intensity": null, "raman_active": true, "kinetic_energy": "K 96%"}, {"frequency_cm-1": 138, "symmetry": "Au (∥ b)", "relative_intensity": 0, "raman_active": false, "kinetic_energy": "K 86%"}, {"frequency_cm-1": 142, "symmetry": "Ag", "relative_intensity": null, "raman_active": true, "kinetic_energy": "W 56%, K 30%"}, {"frequency_cm-1": 144, "symmetry": "Bg", "relative_intensity": null, "raman_active": true, "kinetic_energy": "W 46%, K 45%"}, {"frequency_cm-1": 168, "symmetry": "Bu (⊥ b)", "relative_intensity": 9, "raman_active": false, "kinetic_energy": "O 85%"}, {"frequency_cm-1": 185, "symmetry": "Ag", "relative_intensity": null, "raman_active": true, "kinetic_energy": "O 50%, W 45%"}, {"frequency_cm-1": 187, "symmetry": "Au (∥ b)", "relative_intensity": 0, "raman_active": false, "kinetic_energy": "O 94%"}, {"frequency_cm-1": 192, "symmetry": "Bg", "relative_intensity": null, "raman_active": true, "kinetic_energy": "W 56%, O 40%"}, {"frequency_cm-1": 223, "symmetry": "Au (∥ b)", "relative_intensity": 0, "raman_active": false, "kinetic_energy": "O 84%"}, {"frequency_cm-1": 225, "symmetry": "Bu (⊥ b)", "relative_intensity": 43, "raman_active": false, "kinetic_energy": "O 85%"}, {"frequency_cm-1": 235, "symmetry": "Ag", "relative_intensity": null, "raman_active": true, "kinetic_energy": "O 79%, W 21%"}, {"frequency_cm-1": 240, "symmetry": "Bg", "relative_intensity": null, "raman_active": true, "kinetic_energy": "O 87%"}, {"frequency_cm-1": 256, "symmetry": "Ag", "relative_intensity": null, "raman_active": true, "kinetic_energy": "O 95%"}, {"frequency_cm-1": 267, "symmetry": "Bu (⊥ b)", "relative_intensity": 12, "raman_active": false, "kinetic_energy": "O 94%"}, {"frequency_cm-1": 268, "symmetry": "Au (∥ b)", "relative_intensity": 0, "raman_active": false, "kinetic_energy": "O 91%"}, {"frequency_cm-1": 269, "symmetry": "Bg", "relative_intensity": null, "raman_active": true, "kinetic_energy": "O 96%"}, {"frequency_cm-1": 284, "symmetry": "Bu (⊥ b)", "relative_intensity": 38, "raman_active": false, "kinetic_energy": "O 87%"}, {"frequency_cm-1": 285, "symmetry": "Au (∥ b)", "relative_intensity": 0, "raman_active": false, "kinetic_energy": "O 89%"}, {"frequency_cm-1": 304, "symmetry": "Bu (⊥ b)", "relative_intensity": 3, "raman_active": false, "kinetic_energy": "O 99%"}, {"frequency_cm-1": 305, "symmetry": "Au (∥ b)", "relative_intensity": 0, "raman_active": false, "kinetic_energy": "O 99%"}, {"frequency_cm-1": 307, "symmetry": "Bg", "relative_intensity": null, "raman_active": true, "kinetic_energy": "O 97%"}, {"frequency_cm-1": 307, "symmetry": "Ag", "relative_intensity": null, "raman_active": true, "kinetic_energy": "O 96%"}, {"frequency_cm-1": 327, "symmetry": "Ag", "relative_intensity": null, "raman_active": true, "kinetic_energy": "O 87%"}, {"frequency_cm-1": 327, "symmetry": "Bg", "relative_intensity": null, "raman_active": true, "kinetic_energy": "O 88%"}, {"frequency_cm-1": 344, "symmetry": "Bu (⊥ b)", "relative_intensity": 2, "raman_active": false, "kinetic_energy": "O 98%"}, {"frequency_cm-1": 344, "symmetry": "Au (∥ b)", "relative_intensity": 0, "raman_active": false, "kinetic_energy": "O 98%"}, {"frequency_cm-1": 371, "symmetry": "Au (∥ b)", "relative_intensity": 0, "raman_active": false, "kinetic_energy": "O 92%"}, {"frequency_cm-1": 372, "symmetry": "Bu (⊥ b)", "relative_intensity": 5, "raman_active": false, "kinetic_energy": "O 93%"}, {"frequency_cm-1": 387, "symmetry": "Ag", "relative_intensity": null, "raman_active": true, "kinetic_energy": "O 77%, W 22%"}, {"frequency_cm-1": 390, "symmetry": "Bg", "relative_intensity": null, "raman_active": true, "kinetic_energy": "O 76%, W 23%"}, {"frequency_cm-1": 416, "symmetry": "Au (∥ b)", "relative_intensity": 8, "raman_active": false, "kinetic_energy": "O 89%"}, {"frequency_cm-1": 437, "symmetry": "Bu (⊥ b)", "relative_intensity": 2, "raman_active": false, "kinetic_energy": "O 92%"}, {"frequency_cm-1": 489, "symmetry": "Ag", "relative_intensity": null, "raman_active": true, "kinetic_energy": "O 99%"}, {"frequency_cm-1": 494, "symmetry": "Bg", "relative_intensity": null, "raman_active": true, "kinetic_energy": "O 99%"}, {"frequency_cm-1": 615, "symmetry": "Au (∥ b)", "relative_intensity": 5, "raman_active": false, "kinetic_energy": "O 94%", "motion": "stretches W–O"}, {"frequency_cm-1": 616, "symmetry": "Bu (⊥ b)", "relative_intensity": 82, "raman_active": false, "kinetic_energy": "O 94%", "motion": "stretches W–O"}, {"frequency_cm-1": 694, "symmetry": "Bg", "relative_intensity": null, "raman_active": true, "kinetic_energy": "O 96%", "motion": "stretches W–O"}, {"frequency_cm-1": 694, "symmetry": "Ag", "relative_intensity": null, "raman_active": true, "kinetic_energy": "O 96%", "motion": "stretches W–O"}, {"frequency_cm-1": 713, "symmetry": "Au (∥ b)", "relative_intensity": 1, "raman_active": false, "kinetic_energy": "O 97%", "motion": "stretches W–O"}, {"frequency_cm-1": 714, "symmetry": "Bu (⊥ b)", "relative_intensity": 100, "raman_active": false, "kinetic_energy": "O 97%", "motion": "stretches W–O"}, {"frequency_cm-1": 734, "symmetry": "Ag", "relative_intensity": null, "raman_active": true, "kinetic_energy": "O 95%", "motion": "stretches W–O"}, {"frequency_cm-1": 739, "symmetry": "Bg", "relative_intensity": null, "raman_active": true, "kinetic_energy": "O 96%", "motion": "stretches W–O"}, {"frequency_cm-1": 801, "symmetry": "Au (∥ b)", "relative_intensity": 33, "raman_active": false, "kinetic_energy": "O 93%", "motion": "stretches W–O"}, {"frequency_cm-1": 856, "symmetry": "Bu (⊥ b)", "relative_intensity": 0, "raman_active": false, "kinetic_energy": "O 94%", "motion": "stretches W–O"}, {"frequency_cm-1": 896, "symmetry": "Ag", "relative_intensity": null, "raman_active": true, "kinetic_energy": "O 93%", "motion": "stretches W–O"}, {"frequency_cm-1": 905, "symmetry": "Au (∥ b)", "relative_intensity": 4, "raman_active": false, "kinetic_energy": "O 99%", "motion": "stretches W–O"}, {"frequency_cm-1": 913, "symmetry": "Bg", "relative_intensity": null, "raman_active": true, "kinetic_energy": "O 93%", "motion": "stretches W–O"}, {"frequency_cm-1": 918, "symmetry": "Bu (⊥ b)", "relative_intensity": 2, "raman_active": false, "kinetic_energy": "O 96%", "motion": "stretches W–O"}]}, "ground_state": {"method": "r²SCAN", "program": "dft", "energy_above_hull_meV_per_atom": 0, "magnetic_order": "none"}, "notes_on_the_results": {"notes": ["The second strongest line, at 616 cm⁻¹, is 82% as strong as the strongest, so a small error could make them change places.", "The Born charges, as means over directions and each element's atoms, are 1.28 for K, 6.70 for W and −2.28 for O. A line's dipole needn't follow from the mean Born charges, since their principal values run from 4.36 to 7.88 for W and from −6.44 to −0.70 for O."]}, "run_times": {"this_property": ["r²SCAN DFPT Γ-point phonons, permittivity and Born charges with their ground state (22 atoms, 30 k-points, further k-points of its own for the field's response): 4.7 min on 4 vCPUs (Intel Xeon Platinum 8488C)."]}}